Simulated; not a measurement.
{"formula": "Ag2InAlO4", "space_group": "P-3m1", "property": "point defect", "of": {"defect": "F on O's site", "site": ["O", "2d", "1/3", "2/3", 0.094]}, "method": {"name": "r²SCAN supercell at one k-point, searched from several starting structures in PBEsol, corrected for its size, and set against HSE06's band edges", "program": "VASP 6.6.1, with our DFT code for the band edges and the permittivity, and pydefect 0.10.1 for the correction"}, "notes": ["Charges from +1 to −1 were calculated, in a supercell of 96 atoms whose images lie 10.6 Å apart. There, at one mean-value k-point, away from Γ, VASP relaxed eleven defect structures with PBEsol, and then, with r²SCAN, the best at each charge that the defect held. A relaxation stops, often at its first step in the second functional, once it is predicted to gain under 4 meV more in the first or 8 meV in the second, and that gain is counted. One that runs out of steps may have up to 50 meV left. The size correction (after Kumagai and Oba) uses a static permittivity of 7.8 to 10.8 by axis. Of two sites it is on the one that is lowest at a charge of +1, by 0.05 eV in PBEsol. Its other charges were started only there, and on another site its levels may differ.", "Only the nearest neighbours are listed, so longer bonds may be left out.", "The remaining notes are on the crystal's structure and ground state.", "r²SCAN puts Cu's and Ag's filled d levels too high, so such a compound's gap is typically 0.8 to 1.5 eV too narrow, and can close."], "caution": "Some of these results are doubtful; see the notes after them.", "values": {"host_band_gap_eV": 2.04, "stable_charges": [1, 0], "transition_levels": [{"charges": "+1/0", "above_valence_band_eV": 1.99, "below_conduction_band_eV": 0.06, "kind": "shallow donor"}], "formation_energy_with_fermi_level_at_valence_band_top_eV": {"+1": -0.12, "0": 1.87}, "formation_energy_with_fermi_level_in_mid_gap_eV": 0.91, "growth_for_these_energies": {"chemical_potentials_from_elements_at_0_K_eV": {"F": -2.71, "O": -0.69}, "in_equilibrium_with": ["the phases into which the crystal would decompose, in its place", "elemental Ag", "solid AgAlO₂ from the Materials Project", "solid AgInO₂ from the Materials Project", "solid AlF₃ from the Materials Project", "solid In₂O₃ from the Materials Project"]}}, "structure": {"cell": {"a": 3.071, "c": 12.557}, "sites": [["Ag", "2d", "1/3", "2/3", 0.2604], ["In", "1a", 0, 0, 0], ["Al", "1b", 0, 0, 0.5], ["O", "2d", "1/3", "2/3", 0.094], ["O", "2d", "1/3", "2/3", 0.4279]], "relaxed_in": "r²SCAN", "starting_structure": "a calculated one from the Open Quantum Materials Database"}, "ground_state": {"method": "r²SCAN", "program": "our DFT code", "energy_above_hull_meV_per_atom": 96, "magnetic_order": "none"}, "notes_on_the_results": {"notes": ["Aligned by the mean electrostatic potential, HSE06's valence-band top lies 0.69 eV below r²SCAN's, and its conduction-band bottom 0.20 eV above r²SCAN's, whose gap is 1.15 eV with the supercell's settings. Unless it is said below, a deep level stays put while those edges move, so its depth changes by that edge's shift.", "The level (+1/0) is shallow: no deeper state of its electron was found by a search that began in PBEsol, and a hydrogen-like model with a calculated band mass of 0.39 free-electron masses binds it by roughly 0.057 eV.", "At a charge of +1, it has 1 Ag at 2.19 Å and 3 In at 2.25 Å, where O had 1 Ag at 2.09 Å and 3 In at 2.13 Å.", "By these energies the crystal can't form from O₂ at 1000 K and 1 bar (−1.10 eV for O), so, of the growths that its competing phases allow, the one that needs the least of that gas is taken, whether or not it is the best. These energies put the crystal 96 meV per atom above its competing phases of other formulas, so it is taken as level with them, which narrows the chemical potentials' range or fixes them.", "At a charge of −1 the extra electrons spread widely from each of the search's usual starting structures that settled in PBEsol, whose conduction band lies too low. So four distorted starting structures were relaxed again at a k-point where that band lies 0.79 eV higher. None gave a settled structure with those electrons localised in the gap. A DX centre isn't ruled out.", "With the Fermi level less than 0.12 eV above the valence-band top its energy is below zero, so it would form until it had pushed the Fermi level back. No growth is in equilibrium with so unstable a crystal. Its own atoms' chemical potentials are on average 0.10 eV higher than those that are used, and one element's may be many times that, which would shift the formation energies, but not the levels."], "on_the_method": {"known_error": "Twenty donors' levels were 0.15 eV from measured ones on average, but the seven deeper than 0.1 eV were 0.4 off and the worst 1.4; formation energies were 0.5 eV off for Schottky and Frenkel pairs, nearly all in halides, and a like calculation of neutral oxygen vacancies was 0.8 eV off."}}, "run_times": {"this_property": ["Our DFT code, r²SCAN single point (8 atoms, 144 k-points): 8 s on 4 vCPUs (Intel Xeon).", "Our DFT code, HSE06 single point with band energies (8 atoms, 225 k-points, bands at 2 k-points): 27 s on 16 vCPUs (AMD EPYC).", "Our DFT code, r²SCAN single point with band energies (8 atoms, 225 k-points, bands at 4 k-points): 9 s on 4 vCPUs (Intel Xeon).", "Our DFT code, r²SCAN DFPT Γ-point phonons, permittivity and Born charges with their ground state (8 atoms, 225 k-points, further k-points of its own for the field's response): 31 s on 16 vCPUs (AMD EPYC).", "pydefect, finite-size charge corrections, 10 runs: 2 to 3 s each on 4 vCPUs (AMD EPYC), summing to 29 s.", "Its runs, timed or not, include those on the perfect crystal, and any on an element, but not those behind its hull of competing phases."]}}